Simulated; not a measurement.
{"formula": "C12H18", "space_group": "R-3", "property": "orbital make-up of the electronic states", "method": {"name": "r²SCAN+rVV10, with Löwdin's projections of the states", "program": "our DFT code", "known_error": "In our tests on 61 crystals, our DFT code and VASP agreed within 0.05 eV on a centre and 1 point on a share nine times in ten, but another choice of orbitals often changes a share by 10 to 60% of itself, and typically moves a centre by 0.1 eV, or by 0.3 for an early metal's d and 0.7 for a metal's p."}, "notes": ["Our DFT code projects the states on free atoms' orbitals, made orthogonal by Löwdin's method, and our own script averages over energy, so counts and shares are approximate.", "A shell's centre is the mean energy of the middle 80% of its filled states, over all its element's atoms, and its marks are the means around their 10% and 90% points. Its count includes its share of the bonds, so a formally empty shell has one too.", "Energies are from the valence-band top, and states are counted down to −12 eV, or −17 for C 2p. A shell may have gaps between its marks, so its centre is a mean and needn't be a level. Weight in a distant band can pull a mark far out, and the centre too.", "The shares of the highest filled and the lowest empty state are means over any states that are degenerate with them. Those within 0.3 eV can differ, since a flatter band nearby can outweigh that state.", "The rest of the states lies in shells that aren't named, such as most elements' outer s, or in no orbital, as between the atoms.", "The remaining notes are on the crystal's structure and ground state.", "A measured crystal that otherwise matches it is reported with a distortion to a lower symmetry, which the calculated one lacks.", "In a crystal of molecules, the gap in r²SCAN+rVV10 was typically 35 to 45% narrower than by G₀W₀ in our tests."], "values": {"filled_shells": {"C 2p": {"electrons_per_atom": 3.2, "centre_eV": -5.11, "lower_mark_eV": -10.5, "upper_mark_eV": -1.7}, "H 1s": {"electrons_per_atom": 0.7, "centre_eV": -5.12, "lower_mark_eV": -9.4, "upper_mark_eV": -3.0}}, "shares_within_0.3_eV_of_the_valence_band_top_percent": {"C 2p": 89, "H 1s": 11, "the rest": 1}, "shares_within_0.3_eV_of_the_conduction_band_bottom_percent": {"C 2p": 80, "H 1s": 14, "the rest": 6}, "shares_of_the_highest_filled_state_percent": {"C 2p": 89, "H 1s": 10, "the rest": 1}, "shares_of_the_lowest_empty_state_percent": {"C 2p": 79, "H 1s": 14, "the rest": 6}}, "structure": {"cell": {"a": 8.665, "c": 10.514}, "sites": [["C", "18f", 0.0483, 0.4664, 0.3242], ["C", "18f", 0.0645, 0.8803, 0.001], ["H", "18f", 0.0365, 0.7417, 0.3921], ["H", "18f", 0.0454, 0.2217, 0.7514], ["H", "18f", 0.0745, 0.858, 0.6059]], "relaxed_in": "r²SCAN+rVV10", "starting_structure": "a measured one, of the deuterated compound, from the Crystallography Open Database"}, "ground_state": {"method": "r²SCAN+rVV10", "program": "our DFT code", "energy_above_hull_meV_per_atom": 65, "magnetic_order": "none"}, "notes_on_the_results": {"notes": ["The remaining notes are on the crystal's structure and ground state.", "The crystal's relaxation began in space group P-1 with 30 atoms in the primitive cell, and ended within 0.03 Å of the higher symmetry of space group R-3."]}, "run_times": {"this_property": ["Our DFT code, r²SCAN+rVV10 single point with density of states (30 atoms, 4×4×4 k-mesh, 9×9×9 k-mesh for the density of states): 28 s on 16 vCPUs (AMD EPYC)."]}}